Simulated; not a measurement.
{"formula": "CoTi3Te6", "space_group": "R-3", "property": "electric field gradients and quadrupole couplings", "method": {"name": "r²SCAN", "program": "dft", "known_error": "In our tests on 74 crystals, none a known magnet or with a U, 83 quadrupole couplings lay typically 10% from the measured ones, but small ones can be far off, and in four salts with nearly degenerate d orbitals Fe's Mössbauer splittings were mostly 1.6 to 3 times too large."}, "notes": ["The gradients are for atoms at rest. Vzz is the tensor's principal value of largest size. A coupling is the size of eQVzz/h, for the isotope's tabulated quadrupole moment Q (Stone, IAEA, INDC(NDS)-0833, 2021). A site's number counts its element's sites in the structure's order.", "Spin–orbit coupling is left out, which can move the gradients at and beside Te. In our tests it moved some heavy elements' by next to nothing, and Bi's in Bi₂Se₃ by over half.", "The remaining notes are on the crystal's structure and ground state.", "r²SCAN can give a metal moments that are too large, or that the real one lacks, and can choose the wrong order.", "r²SCAN puts the magnetic metals Cr, Fe and Co too low in energy beside many of their compounds, so this crystal's energy above the hull may be too high."], "caution": "Some of these results are doubtful; see the notes after them.", "values": {"sites": {"Co": {"Vzz_1e21_V_per_m2": 1.32, "asymmetry": 0.13, "isotope": "59Co", "quadrupole_coupling_size_MHz": 13.5, "highest_NQR_line_MHz": 2.88}, "Ti1": {"Vzz_1e21_V_per_m2": -2.27, "asymmetry": 0.09, "isotope": "49Ti", "quadrupole_coupling_size_MHz": 13.6, "highest_NQR_line_MHz": 2.9}, "Ti2": {"Vzz_1e21_V_per_m2": -2.79, "asymmetry": 0.04, "isotope": "49Ti", "quadrupole_coupling_size_MHz": 16.7, "highest_NQR_line_MHz": 3.58}, "Te": {"Vzz_1e21_V_per_m2": 9.2, "asymmetry": 0.43}}}, "structure": {"cell": {"a": 6.688, "c": 19.173}, "sites": [["Co", "3a", 0, 0, 0], ["Ti", "3b", 0, 0, 0.5], ["Ti", "6c", 0, 0, 0.164], ["Te", "18f", 0.0046, 0.3343, 0.413]], "relaxed_in": "r²SCAN", "starting_structure": "a guess, made by putting other elements into a known structure and scaling its cell"}, "ground_state": {"method": "r²SCAN", "program": "dft", "energy_above_hull_meV_per_atom": 51, "magnetic_order": "ferrimagnetic"}, "notes_on_the_results": {"notes": ["Among the atoms of Co, Vzz lies along 2 different directions.", "By Löwdin's projections, Co's d orbitals hold 7.83 electrons, and dxy + dx²−y² − (dxz + dyz)/2 − dz² is +0.07, with z along the axis of Vzz. These counts move charge from anions to cations, so they compare only between sites with like neighbours, and to about 0.03 electron. A positive imbalance makes Vzz more positive, but uneven p orbitals, which aren't counted, often outweigh it.", "At Ti1, Ti2 and Te, a coarser mesh of k-points may change the gradient by up to a quarter, or by 0.04 × 10²¹ V/m² where it is small.", "The gradients are those of the magnetic state, whose order, uneven filling of the orbitals or slight distortion can give a site a gradient or an asymmetry that the structure's symmetry forbids. Where it makes a site's atoms differ, the largest is given. Vzz runs from +0.79 to +1.32 at Co, from −2.79 to −2.63 at Ti2 and from +6.81 to +9.20 at Te. An NQR line leaves out the hyperfine field of that order, which would split it.", "The remaining notes are on the crystal's structure and ground state.", "In its magnetic order, a distortion shifts atoms by up to 0.03 Å, which is averaged out in the structure that is given."]}, "run_times": {"this_property": ["r²SCAN single point with electric field gradients, 2 runs (20 atoms, spin-polarised): 3.8 min (192 k-points) and 18 min (432 k-points) on 16 vCPUs (AMD EPYC).", "r²SCAN single point (20 atoms, 256 k-points, spin-polarised): 5.9 min on 16 vCPUs (AMD EPYC).", "Together these used 7.4 vCPU-hours."]}}